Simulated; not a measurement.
{"series": "Selective deposition: Ru(EtCp)₂ [bis(ethylcyclopentadienyl)ruthenium], after each inhibitor, on two surfaces. The first is bare Ru(0001), and the second is amorphous Ta₂O₅ with 4.7 OH per nm²", "what_changes": "the inhibitor", "about": "These values are gathered from the members' own records, and the series may have further members that aren't given here. A pair of members is compared in the methods that have both. The methods disagree on it if two put it in opposite orders, each by more than any stated margin, and it's otherwise too close to tell if one is within that margin. Signs are counted likewise. A percentage is null where the mean size is within the margin. Agreement between methods doesn't show that they're right.", "quantities": [{"quantity": "the inhibitor's binding energy on the first clean surface less that on the second, in eV, which is negative where the first binds it more strongly", "methods_and_checks": ["Plane-wave PAW DFT, on periodic slabs. Learned potentials quenched any glass and proposed the poses and paths, and r²SCAN+rVV10 refined the lowest, so it gives the structures, bond lengths and charges. The other functionals' energies are single points on those structures, with hybrids only where the slab has a gap. A lower pose or path may exist, and only a few sorts of first reaction were searched. This method's transition states missed our check against measurements: r²SCAN+rVV10 put 18 of 19, mostly of small molecules on silicon and metals, lower against the gas than experiments do, and was off by 0.38 eV on average (76% of their mean size, or 3.7 decades in a rate at 250 °C), and rev-vdW-DF2 by 0.30 eV (59%). A second check judged r²SCAN+rVV10's mean errors by pass marks that we fixed beforehand. Its measurements are mostly of small molecules, and its desorptions mostly of weakly bound ones, near 200 K. The 55 free-energy barriers to desorption from metals were 22% off, mostly too high, which passes, but is no better than guessing one value for all (rev-vdW-DF2 was 30% off, mostly too low, and misses). Without Au and Ag r²SCAN+rVV10's error is 32%, which would miss. The 31 on bare oxides and graphite were 18% off, which passes (rev-vdW-DF2 was 29% off, and misses). The 20 prefactors of desorption were 1.5 decades off, mostly too high, which only just passes, but is no better than guessing one value for all. The 16 free-energy barriers to a first reaction on metals were 26% off, mostly too low, which misses (rev-vdW-DF2 was 26% off, mostly too low, and misses). The 14 free-energy barriers to a layer's decomposition on metals were 51% off, mostly too high, which misses, and is no better than guessing one value for all (rev-vdW-DF2 was 50% off, and misses). The worst was four times too high, in a perfect layer that left its fragments no free site, and 3 more layers gave no value. The 10 chances that a precursor reacts at a collision were 4.2 decades off, too high in 8, which misses, and is no better than guessing one value for all (rev-vdW-DF2 was 4.0 decades off, too high in 8, and misses). About half of those references are our estimates from the dose that saturates a face, whereas the calculation is for its best site. The 12 chances that H₂ or CH₄ reacts at a collision with a metal were 1.6 decades off, too high in 12, which passes (rev-vdW-DF2 was 1.0 decades off, too high in 10, and passes). The 43 full layers' densities were 27% off, which misses. On metals the outcome was right for 42 of 43 molecules that react on heating, and 18 of 27 that leave whole, which misses. Another 5 of its slowest cases hadn't ended. No rate was checked for a precursor of Mo, Ru or Hf, on a native oxide, or for any precursor on a layer. These are calculated steps on ideal slabs, and no forecast of whether or where a film grows, even where the methods agree. A rule that we built on such steps called 22 of 50 published cases of selective deposition rightly (44%), where always saying “no selectivity” gets 25."], "members": [{"member": "AcOH [acetic acid]", "r²SCAN+rVV10": 0.45, "rev-vdW-DF2": 0.5, "optB88-vdW": 0.64}, {"member": "BuSH [butanethiol]", "r²SCAN+rVV10": -0.83, "rev-vdW-DF2": -0.63, "optB88-vdW": -0.3}, {"member": "EtOH [ethanol]", "r²SCAN+rVV10": 0.2, "rev-vdW-DF2": 0.24, "optB88-vdW": 0.38}, {"member": "Hacac [acetylacetone (enol)]", "r²SCAN+rVV10": -0.8, "rev-vdW-DF2": -0.49, "optB88-vdW": -0.06}, {"member": "Si(nPr)(OMe)₃ [trimethoxy(propyl)silane]", "r²SCAN+rVV10": -0.24, "rev-vdW-DF2": -0.1, "optB88-vdW": 0.14}, {"member": "SiMe₂(NMe₂)₂ [bis(dimethylamino)dimethylsilane]", "r²SCAN+rVV10": -0.66, "rev-vdW-DF2": -0.39, "optB88-vdW": -0.15}, {"member": "SiMe₃(NMe₂) [(dimethylamino)trimethylsilane]", "r²SCAN+rVV10": -0.11, "rev-vdW-DF2": -0.02, "optB88-vdW": 0.25}, {"member": "aniline", "r²SCAN+rVV10": -1.99, "rev-vdW-DF2": -1.68, "optB88-vdW": -1.16}, {"member": "hexyne [3-hexyne]", "r²SCAN+rVV10": -2.58, "rev-vdW-DF2": -2.33, "optB88-vdW": -1.94}, {"member": "pyridine", "r²SCAN+rVV10": -1.34, "rev-vdW-DF2": -1.07, "optB88-vdW": -0.62}]}]}